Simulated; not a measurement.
{"film": "amorphous In–Zn oxide (In:Zn = 1:2)", "defect": "an oxygen vacancy", "method": "Plane-wave PAW DFT in VASP 6.6.1, with the potentials In_d, Ga_d_GW, Zn, O and H, at 450 eV, in a periodic amorphous cell of about 72 metal atoms, made self-consistent at the one k-point (¼, ¼, ¼). Each run begins with a rough one in PBEsol, which in a charged cell gives a BRMIX warning, as it starts from neutral atoms. Every run is a single point at a structure that r²SCAN relaxed in our DFT code, in a cell that a learned potential had quenched. A defect's structure is a minimum from a search about one site. It needn't be the lowest there, nor its charge the stable one. The cell has one defect for about 100 O, and a uniform background cancels any charge. Its O are matched to the perfect film's by the least movement, which also names any vacant site, and a distance from the defect is from the nearest of that site and its H. r²SCAN and LAK are meta-GGAs, and HSE06 is a screened hybrid. A quadrupole coupling, as NMR sees it, is C_Q = eQV_zz/h, where V_zz is the largest principal value in size of the electric field gradient at the nucleus, with the atoms at rest and no spin. η is that tensor's asymmetry, from 0 to 1, and near 1 the sign of C_Q means little. Q is 2.85783 for ²H, −25.58 for ¹⁷O, 772 for ¹¹⁵In, 107 for ⁷¹Ga and 122 for ⁶⁷Zn, in mb (Pyykkö, Mol. Phys. 116, 1328, 2018), the last good to 8%. The cores are frozen, so their polarisation is left out. The atoms described are any H, any hydroxyl's O, the nearest metal to any H on metal and, where electrons are trapped, the nearby metal or pair of metals whose spheres gain most s electrons in r²SCAN. Beside an H, those must also match the metals that hold the electrons in our DFT code. If that leaves no O or no metal, the most changed one is added, which is that within 4 Å whose 1s level the defect moves most, up or down. In, Ga and Zn count as bonded to O within 2.65, 2.35 and 2.5 Å, and to H within 2.45, 2.2 and 2.25, and H to O within 1.3.", "film's_making": "The film is modelled by 7 cubic, periodic and stoichiometric cells of 156 atoms, with no surface and no hydrogen of their own. A learned potential cooled each from a melt, at 10 K/ps from 1,900 to 700 K, at no pressure. 1 more of this film's cells was dropped for beginning to crystallise. r²SCAN relaxed the cells to zero pressure, though a cube keeps a shear stress of about 1 GPa, and aged them: it put a vacancy (neutral, and +2) or a proton at each O, or a hydride beside each metal atom, relaxed, undid that and relaxed again, and kept any form that was over 0.04 eV lower with no O–O or metal–metal bond. A wider search can still find lower ones. A sputtered or ALD film isn't made so, and its structure may differ.", "known_errors": "Against PySCF's r²SCAN with all electrons in 11 small molecules, the gradients at In, Ga and Zn were on average 10 to 12% too small with the usual potentials, and 2 to 4% with semicore ones, which free the next s and p shells. With either they were about 4% too small at O, and 3% too large at H. In four cells of amorphous InGaZnO₄, semicore potentials raised In's by 10%, Ga's by 9% and Zn's by 4%. No value here is corrected for that. In five defects' cells with the usual potentials, a cutoff of 600 eV or four k-points moved an element's in r²SCAN by under 1% on average. No larger cell was tried, and no second code has repeated a film.", "lab_check": "Against seven measured couplings of Zn, Ga and O in crystalline oxides and hydroxides, r²SCAN's median miss was 20%, which misses our bar of 15%, LAK's 20% and HSE06's 18%. r²SCAN's were 20 to 26% too small at three Ga, 43% at the one Zn, and up to 17% too large at three O. With semicore potentials, which we tried afterwards, its median miss was 18%. We found none at In or H, or in a film.", "series": "Quadrupole couplings: oxygen vacancies in amorphous In–Zn oxide (In:Zn = 1:2)", "cell": {"name": "cell 4, site 102, from a later search", "atoms_with_no_defect": "In24 Zn48 O84", "side_Å": 12.48, "film's_density_g/cm³": 6.17}, "charge": "+2", "metals_about_the_vacant_site_in_the_perfect_film": "InZn3", "atoms_within_4_Å_of_the_defect_or_described_below,_by_their_numbers_in_this_cell,_xyz_in_Å": "the vacant site: 0.00 0.00 0.00; O 148: 0.23 1.42 -0.46; Zn 58: -1.74 0.75 -0.31; Zn 26: 0.50 0.43 -2.21; In 22: 0.72 1.57 1.55; O 124: -2.29 -1.11 0.01; O 129: 1.44 -0.40 2.11; Zn 40: -1.29 -1.55 -1.71; O 152: -1.50 0.37 -2.29; O 136: 0.65 -1.70 -2.18; Zn 52: 1.88 -1.99 0.96; Zn 56: -1.29 -2.46 1.08; O 98: 0.42 -3.18 0.42; O 119: -1.54 -1.34 2.75; O 121: -1.02 1.88 2.74; O 79: -2.64 2.25 0.43; Zn 29: 0.23 3.45 -0.87; Zn 57: 2.71 -1.25 -2.01; O 100: 2.39 0.51 -2.68; Zn 68: 0.17 -1.00 3.62; Zn 38: -2.46 0.42 2.95; O 72: 3.37 -1.96 -0.34; O 146: 3.86 1.02 -0.05", "nuclei": [{"nucleus": "¹⁷O of atom 129", "is": "the most changed O within 4 Å", "neighbours_(and_how_many_O_each_metal_has)": "Zn at 1.99 Å (4 O), Zn at 2.01 Å (4 O), Zn at 2.05 Å (4 O), In at 2.17 Å (5 O)", "from_the_defect_Å": 2.59, "in_the_perfect_film": "Zn at 1.93 Å (4 O), Zn at 1.98 Å (4 O), Zn at 2.05 Å (4 O), In at 2.23 Å (6 O)", "moved_from_there_Å": 0.07, "in_the_perfect_film_in_r²SCAN": {"C_Q_MHz": 2.6, "η": 0.2}, "C_Q_MHz": {"r²SCAN": -2.32, "LAK": -2.16, "HSE06": -2.47}, "η": {"r²SCAN": 0.83, "LAK": 0.81, "HSE06": 0.83}}, {"nucleus": "⁶⁷Zn of atom 40", "is": "the most changed metal within 4 Å", "neighbours": "O at 1.89, 2.01, 2.02 and 2.03 Å; nearest metal Zn at 2.72 Å", "from_the_defect_Å": 2.65, "in_the_perfect_film": "O at 1.91, 1.91 and 1.93 Å; nearest metal Zn at 2.77 Å", "moved_from_there_Å": 0.47, "in_the_perfect_film_in_r²SCAN": {"C_Q_MHz": 46.3, "η": 0.34}, "C_Q_MHz": {"r²SCAN": 32.0, "LAK": 32.7, "HSE06": 32.4}, "η": {"r²SCAN": 0.45, "LAK": 0.44, "HSE06": 0.48}}], "other_atoms_within_4_Å": {"columns": "the atom (and its neighbours), its distance from the defect in Å, C_Q in MHz in the perfect film in r²SCAN, the same here in r²SCAN, LAK and HSE06, and η here in r²SCAN", "rows": ["O 148 (InZn3, was In2Zn2) 1.51 -1.67 3.07 2.87 3.22 0.92", "Zn 58 (4 O) 1.92 25.8 26.9 27.4 27.2 0.65", "Zn 26 (5 O, was 4 O) 2.31 25.5 -25.5 -25.9 -26.2 0.73", "In 22 (5 O, was 6 O) 2.32 -183 -149 -147 -156 0.40", "O 124 (Zn4) 2.55 2.37 3.30 3.16 3.42 0.16", "O 152 (Zn5) 2.76 2.95 2.08 1.95 2.13 0.37", "O 136 (InZn4, was InZn3) 2.85 -1.19 2.38 -2.24 2.54 0.95", "Zn 52 (4 O) 2.90 17.0 12.4 12.8 12.8 0.37", "Zn 56 (4 O) 2.98 -18.1 -17.9 -18.3 -18.6 0.23", "O 98 (InZn3) 3.23 2.74 3.50 3.29 3.63 0.54", "O 119 (Zn4) 3.43 -2.30 -2.34 -2.33 -2.39 0.88", "O 121 (In2Zn2) 3.48 1.84 -1.93 -1.81 -2.10 0.84", "O 79 (In2Zn2) 3.50 -2.21 -1.62 -1.57 -1.63 0.87", "Zn 29 (4 O) 3.56 -11.4 19.6 20.0 20.0 0.42", "Zn 57 (4 O) 3.60 -23.0 21.9 22.3 22.5 0.97", "O 100 (In2Zn2) 3.63 0.99 0.56 -0.47 0.70 0.93", "Zn 68 (4 O) 3.76 13.2 10.3 10.4 10.5 0.46", "Zn 38 (4 O) 3.86 20.7 21.4 22.0 21.6 0.30", "O 72 (Zn4) 3.92 2.09 1.28 1.17 1.33 0.35", "O 146 (In2Zn, was In2Zn2) 3.99 3.82 3.60 3.27 3.82 0.35"]}, "run_times": ["r²SCAN ground state, with core levels and field gradients, in VASP, 2 runs (155 to 156 atoms): 663 to 675 s each on 16 vCPUs (AMD EPYC).", "LAK ground state, with core levels and field gradients, in VASP (155 atoms): 530 s on 16 vCPUs (AMD EPYC).", "HSE06 ground state, with core levels and field gradients, in VASP (155 atoms): 2,116 s on 16 vCPUs (AMD EPYC)."]}